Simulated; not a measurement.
{"formula": "C18H20CuN4O6", "space_group": "P-1", "property": "effective masses", "method": {"name": "r²SCAN+rVV10 without spin–orbit coupling or phonons, as the bare bands' conductivity masses, averaged over each edge's carriers at 300 K", "program": "The DFT code and BoltzTraP2 26.3.1", "known_error": "We have no test on magnets or on bands as narrow as its electrons' and holes', whose masses depend strongly on the functional, and whose real carriers often hop as small polarons."}, "notes": ["A carrier's mass is the harmonic mean over directions.", "The distance to the next band is the least at one k-point, among the states within 0.1 eV of the edge.", "A density-of-states mass is that of one band with both spins which would hold as many carriers.", "The moments are held in their order, which a real crystal may have lost at 300 K. Another order, even of nearly the same energy, can halve or double a heavy mass.", "Values are capped at 50 mₑ. A heavier mass is only rough, and the interpolation's noise can make it far too light.", "Coordinates of k are in the reciprocal axes of the conventional cell.", "The remaining notes are on the crystal's structure and ground state.", "r²SCAN binds monovalent Cu in oxides too weakly against divalent Cu and the metal, by about 0.1 eV for each Cu atom in our test against measurement. So it makes Cu₂O unstable against CuO and Cu, though the real one is stable.", "Without a U, the gap in r²SCAN+rVV10 of a compound with moments on an open d shell can be several times too narrow.", "r²SCAN+rVV10 can choose the wrong magnetic order, or give one to a crystal that really has none."], "caution": "Some of these results are doubtful; see the notes after them.", "values": {"electron_mass_mₑ": 24, "electron_masses_by_direction_mₑ": {"at 13° from c": 11, "at 14° from the normal to the bc plane": 28, "at 2° from the normal to the ac plane": "over 50"}, "electron_density_of_states_mass_mₑ": 7.7, "effective_density_of_conduction_states_at_300_K_per_cm3": 5.4e+20, "conduction_bottom_at": "zone-boundary point k = (0.5, 0, 0.5)", "distance_to_the_next_conduction_band_of_its_spin_eV": 0.67, "distance_to_the_conduction_bottom_of_the_other_spin_eV": 0.69, "hole_mass_mₑ": 12, "hole_masses_by_direction_mₑ": {"at 12° from [101]": 6.4, "at 7° from [10−1]": 12, "at 6° from the normal to the ac plane": "over 50"}, "hole_density_of_states_mass_mₑ": 5.5, "effective_density_of_valence_states_at_300_K_per_cm3": 3.2e+20, "valence_top_at": "zone-boundary point k = (0, 0.5, 0)", "distance_to_the_next_valence_band_of_its_spin_eV": 0.53, "distance_to_the_valence_top_of_the_other_spin_eV": 0.56}, "structure": {"cell": {"a": 7.643, "b": 7.73, "c": 8.967, "alpha": 65.48, "beta": 71, "gamma": 79.57}, "sites": [["N", "2i", 0.1972, 0.1677, 0.9547], ["N", "2i", 0.2361, 0.4529, 0.3338], ["H", "2i", 0.0419, 0.2958, 0.4826], ["H", "2i", 0.1702, 0.3445, 0.7147], ["H", "2i", 0.1902, 0.8092, 0.564], ["H", "2i", 0.2182, 0.05, 0.4244], ["H", "2i", 0.2302, 0.6065, 0.0824], ["H", "2i", 0.2428, 0.0104, 0.1894], ["H", "2i", 0.4547, 0.5135, 0.6276], ["H", "2i", 0.4694, 0.8309, 0.8771], ["H", "2i", 0.4795, 0.7986, 0.6373], ["H", "2i", 0.48, 0.1447, 0.5808], ["Cu", "1a", 0, 0, 0], ["C", "2i", 0.1395, 0.9984, 0.6885], ["C", "2i", 0.2469, 0.9415, 0.5402], ["C", "2i", 0.2541, 0.3094, 0.8011], ["C", "2i", 0.2939, 0.1246, 0.0675], ["C", "2i", 0.3033, 0.5667, 0.1792], ["C", "2i", 0.4125, 0.4032, 0.7535], ["C", "2i", 0.4547, 0.9099, 0.5206], ["C", "2i", 0.4532, 0.2136, 0.0298], ["C", "2i", 0.4798, 0.6477, 0.1329], ["O", "2i", 0.0226, 0.1376, 0.6706], ["O", "2i", 0.0694, 0.3895, 0.3606], ["O", "2i", 0.1697, 0.8977, 0.8325]], "relaxed_in": "r²SCAN+rVV10", "starting_structure": "a measured one from the Crystallography Open Database"}, "ground_state": {"method": "r²SCAN+rVV10", "program": "dft", "energy_above_hull_meV_per_atom": 265, "magnetic_order": "ferromagnetic", "kind_of_order_is_decided_in_this_method": false}, "notes_on_the_results": {"notes": ["Electrons, whose edge lies at the zone-boundary point k = (0.5, 0, 0.5): 11.2 mₑ at 13° from c, 27.9 at 14° from the normal to the bc plane and 680 at 2° from the normal to the ac plane, with a harmonic mean of 23.7. Their density-of-states mass, that of one band with both spins which would hold as many carriers as all their valleys do, is 7.69 mₑ. At the edge's own wavevector, the next band of its spin lies 0.78 eV higher. Among the states within 0.1 eV of the edge, that vertical distance falls to about 0.67 eV. The other spin's edge lies about 0.69 eV higher.", "Holes, whose edge lies at the zone-boundary point k = (0, 0.5, 0): 6.43 mₑ at 12° from [101], 11.5 at 7° from [10−1] and 130 at 6° from the normal to the ac plane, with a harmonic mean of 12.0. Their density-of-states mass, that of one band with both spins which would hold as many carriers as all their valleys do, is 5.49 mₑ. At the edge's own wavevector, the next band of its spin lies 0.64 eV lower. Among the states within 0.1 eV of the edge, that vertical distance falls to about 0.53 eV. The other spin's edge lies about 0.56 eV lower.", "HSE06 puts the conduction bottom at zone-boundary point k = (0, 0, 0.5), so the electrons' masses may differ from these.", "HSE06 puts the valence top at zone-boundary point k = (0.5, 0.5, 0.5), so the holes' masses may differ from these.", "The gap of these bands, 1.73 eV, is well under HSE06's, 3.80, but HSE06 can overstate the gaps of such compounds, so either may be the nearer.", "The remaining notes are on the crystal's structure and ground state.", "Its volume ends 7% smaller and its cell's b ends 6% shorter than in the measured structure from which it began. The calculation leaves out thermal and zero-point expansion.", "The magnetic order is undecided, since the lowest states are too close to rank with confidence. The spins lie 7.6 Å or more apart and hardly couple, so they would be paramagnetic at all but the lowest temperatures.", "The gap depends on the order: in r²SCAN+rVV10 and on the same k-points, another state, with opposed spins and no net moment, has a gap that is 0.09 eV wider."]}, "run_times": {"this_property": ["r²SCAN+rVV10 single point with band energies, 4 runs (49 atoms, 96 k-points, spin-polarised): from 67 s (bands at 76 k-points) to 1.9 min (bands at 320 k-points) on 16 vCPUs (AMD EPYC), summing to 5.9 min.", "BoltzTraP2, band interpolation and Boltzmann transport (49 atoms, 2 bands, 132 irreducible k-points): 2 s on 4 vCPUs (AMD EPYC).", "Together these used 94 vCPU-minutes."]}}